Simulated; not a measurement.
{"formula": "LaNi4In6", "space_group": "I-42m", "property": "orbital make-up of the electronic states", "method": {"name": "r²SCAN, with Löwdin's projections of the states", "program": "our DFT code", "known_error": "In our tests on 61 crystals, our DFT code and VASP agreed within 0.05 eV on a centre and 1 point on a share nine times in ten, but another choice of orbitals often changes a share by 10 to 60% of itself, and typically moves a centre by 0.1 eV, or by 0.3 for an early metal's d and 0.7 for a metal's p."}, "notes": ["Our DFT code projects the states on free atoms' orbitals, made orthogonal by Löwdin's method, and our own script averages over energy, so counts and shares are approximate.", "A shell's centre is the mean energy of the middle 80% of its filled states, over all its element's atoms, and its marks are the means around their 10% and 90% points. Its count includes its share of the bonds, so a formally empty shell has one too.", "Energies are from the Fermi level, and states are counted down to −12 eV, or −17 for La 5d, In 5s and In 5p. A shell may have gaps between its marks, so its centre is a mean and needn't be a level. Weight in a distant band can pull a mark far out, and the centre too.", "Densities of states are of both spins, and are converged to about 5%, except beside narrow peaks and in dips. Those at the Fermi level are averaged over about 0.1 eV, so beside a steep edge they take in its tail.", "The rest of the states lies in shells that aren't named, such as most elements' outer s, or in no orbital, as between the atoms. Most metals' empty p shells aren't projected on, so their neighbours' counts and shares take in part of that weight.", "The d shell of La is wide enough to take in part of the neighbours' states, so its weight in the filled states and at the Fermi level can be too high.", "The f shell of La is empty in the free atom, so its count is mixed in from other states, and its weight in the filled states and at the Fermi level depends much on the projection.", "These states are calculated without spin–orbit coupling, which would split In 5p."], "structure": {"cell": {"a": 6.724, "c": 9.523}, "sites": [["La", "2a", 0, 0, 0], ["Ni", "8i", 0.1625, 0.1625, 0.4283], ["In", "4c", 0, 0.5, 0], ["In", "8i", 0.183, 0.183, 0.7067]], "relaxed_in": "r²SCAN", "starting_structure": "a calculated one from the Alexandria database"}, "values": {"filled_shells": {"La 5d": {"electrons_per_atom": 2.4, "centre_eV": -2.43, "lower_mark_eV": -6.2, "upper_mark_eV": -0.5}, "La 4f": {"electrons_per_atom": 0.2, "centre_eV": -1.41, "lower_mark_eV": -3.9, "upper_mark_eV": -0.3}, "Ni 3d": {"electrons_per_atom": 8.9, "centre_eV": -1.76, "lower_mark_eV": -3.0, "upper_mark_eV": -0.9}, "In 5s": {"electrons_per_atom": 1.2, "centre_eV": -5.56, "lower_mark_eV": -8.3, "upper_mark_eV": -2.2}, "In 5p": {"electrons_per_atom": 2.1, "centre_eV": -2.98, "lower_mark_eV": -7.0, "upper_mark_eV": -0.6}}, "states_at_the_fermi_level_per_eV_per_atom": 0.32, "mean_states_per_eV_per_atom_in_ranges_from_the_fermi_level": {"−1.5 to 0 eV": 1.19, "−0.3 to 0 eV": 0.39, "0 to 0.3 eV": 0.32, "0 to 1.5 eV": 0.38}, "shares_at_the_fermi_level_percent": {"Ni 3d": 51, "In 5p": 31, "La 5d": 11, "In 5s": 3, "La 4f": 1, "the rest": 3}, "states_at_the_fermi_level_per_eV_per_atom_of_its_element": {"La 5d": 0.4, "La 4f": 0.026, "Ni 3d": 0.45, "In 5s": 0.016, "In 5p": 0.18}}, "ground_state": {"method": "r²SCAN", "program": "our DFT code", "energy_above_hull_meV_per_atom": 2, "magnetic_order": "none"}, "notes_on_the_results": {"notes": ["Within 1.5 eV of the Fermi level the density of states, per eV and atom and averaged over about 0.1 eV, is highest (2.83) at −1.35 eV. It stays above half of that from −2.28 to −1.07 eV, which reaches beyond those 1.5 eV. Within 1.5 eV of the Fermi level it is lowest (0.26) at +0.95 eV."]}, "run_times": {"this_property": ["Our DFT code, r²SCAN single point with density of states (11 atoms, 8×8×8 k-mesh, 14×14×14 k-mesh for the density of states): 87 s on 16 vCPUs (AMD EPYC)."]}}